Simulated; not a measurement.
{"material": "Co(0001) on CaO(110) (rock salt structure)", "family": "metal films on oxides and halides", "design": {"metal": "Co(0001)", "substrate": "CaO(110)"}, "interface": "Co(0001) on CaO(110) (rock salt structure)", "metal_structure": "hcp", "model": "A clean film on a clean face, at 0 K. It is strained to a common cell with at least six of its atoms to a layer, and never to a smaller one or a multiple of that, even where the two lattices match, so it usually meets the face at many different sites. The work of adhesion is the work to part them, or twice the metal's surface energy if that is less. The contact angle follows from it by the Young–Dupré equation.", "method": "r²SCAN+rVV10 with PAW at 450 eV, in the DFT code. The learned potential PET-MAD searched for the face's reconstruction and the film's placing, and DFT relaxed the lowest that it found, with the ceramic's lower half held and the film's outer layers rigid. There is no dipole correction. Each material's crystal and surface energy, and an insulator's band edges, were calculated once beforehand, and aren't among this design's timed runs.", "check_against_measurements": {"summary": "The work of adhesion was compared with published wetting, mostly read at second hand (Harding 1970, Ogino 1973, Li 1992, Gladkikh 2015, and others). Nearly all is of liquid drops, whose works were divided by 0.78, the median ratio of the liquids' measured tensions to the calculated surface energies. On 46 pairs, changes were 0.73 J/m² off, against 0.84 for predicting none, but changes of substrate alone were no better than predicting none, and Fe, Co and Ni on silica came out about 1 J/m² too low. So the least change is supported only for a change of metal. A single contact angle, fitted to all pairs, does better, at 0.60. Pairs that reacted in the laboratory were left out, though some are allowed here, such as Ti on MgO. The angle was not scored, and the height and the barrier are unchecked. Three pairs that were found later, on Y₂O₃ and BaTiO₃, were missed by 0.4 to 0.6 J/m², and leave those figures nearly as they are. Only 16 of the listed crystals were compared, so the rest are unchecked, as are films of Sb, Bi and compounds.", "properties": {"work of adhesion": {"bar": "missed, with an error in a change of 0.73 J/m² where at most 0.45 was allowed, and 73% of signs right where 80% were needed", "least_change_taken_as_resolved": "0.8 J/m²"}}, "failed": {"a work of adhesion's change between two substrates": "an error in a change of 0.68 J/m², against a bar of 0.45 and 0.60 for predicting no change"}}, "warnings": ["The pair was screened for reactions by a potential with no spin, which can miss this metal's."], "work_of_adhesion_J_per_m2": 1.65, "work_to_part_J_per_m2": 1.65, "work_to_part_before_sides_relax_J_per_m2": 2.36, "work_to_part_by_PET_MAD_J_per_m2": 1.65, "given_back_as_sides_relax_J_per_m2": {"film": 0.61, "ceramic": 0.1}, "contact_angle_degrees": 111, "metal_surface_energy_J_per_m2": 2.55, "ceramic_surface_energy_mean_of_both_faces_J_per_m2": 1.89, "first_layer_above_highest_ceramic_atom_angstrom": 2.35, "first_layer_to_nearest_ceramic_atom": {"Co–Ca": {"least_angstrom": 2.69, "mean_angstrom": 2.97, "film_atoms": 16, "film_atoms_near_the_least": 10, "near_means_within_angstrom": 0.35}, "Co–O": {"least_angstrom": 1.94, "mean_angstrom": 2.88, "film_atoms": 16, "film_atoms_near_the_least": 5, "near_means_within_angstrom": 0.35}}, "in_the_top_angstrom_of_a_cell_of_the_bare_face": "1 Ca and 1 O", "area_angstrom2": 80.8, "film_principal_strains": [-0.0103, -0.0303], "angle_as_laid_between_film_shortest_in_plane_bond_and_face_shortest_repeat_degrees": 29.5, "k_mesh": [5, 2, 1], "electron_barrier_with_HSE06_edges_eV": 2.0, "ceramic_HSE06_gap_on_its_mesh_eV": 5.31, "barrier_range_over_the_middle_atoms_eV": 0.57, "barrier_definition": "The bulk's HSE06 conduction edge, lined up on the electrostatic potential at the slab's middle atoms, less the slab's r²SCAN+rVV10 Fermi level. The range is the span of those atoms' line-ups. That span is between single sites of a thin, relaxed slab, and isn't the mean's error. In 173 test designs the innermost atoms alone moved the mean by at most about 0.25 eV.", "bulk_HSE06_and_r2SCAN_edges_seconds_on_16_CPUs": 8, "structure_relaxed_by_PET_MAD": {"cell_angstrom": [[0.0, 4.78, 0.0], [-16.899, 0.0, 0.0], [0.0, 0.0, 25.861]], "elements": ["Ca", "Ca", "Ca", "Ca", "Ca", "O", "O", "O", "O", "O", "Ca", "Ca", "Ca", "Ca", "Ca", "O", "O", "O", "O", "O", "Ca", "Ca", "Ca", "Ca", "Ca", "O", "O", "O", "O", "O", "Ca", "Ca", "Ca", "Ca", "Ca", "O", "O", "O", "O", "O", "Ca", "Ca", "Ca", "Ca", "Ca", "O", "O", "O", "O", "O", "Co", "Co", "Co", "Co", "Co", "Co", "Co", "Co", "Co", "Co", "Co", "Co", "Co", "Co", "Co", "Co", "Co", "Co", "Co", "Co", "Co", "Co", "Co", "Co", "Co", "Co", "Co", "Co", "Co", "Co", "Co", "Co", "Co", "Co", "Co", "Co", "Co", "Co", "Co", "Co", "Co", "Co", "Co", "Co", "Co", "Co", "Co", "Co", "Co", "Co", "Co", "Co", "Co", "Co", "Co", "Co", "Co", "Co", "Co", "Co", "Co", "Co", "Co", "Co"], "positions_angstrom": [[-11.832, 2.391, 5.5], [-8.452, 2.391, 5.5], [-5.073, 2.391, 5.5], [-1.693, 2.391, 5.5], [-15.212, 2.391, 5.5], [-11.828, 4.779, 5.531], [-8.449, 4.779, 5.531], [-5.069, 4.779, 5.531], [-1.689, 4.779, 5.531], [-15.208, 4.779, 5.531], [-13.518, 4.778, 7.042], [-10.138, 4.778, 7.042], [-6.759, 4.778, 7.042], [-3.379, 4.778, 7.042], [-16.898, 4.778, 7.042], [-13.52, 2.39, 7.043], [-10.14, 2.39, 7.043], [-6.76, 2.39, 7.043], [-3.38, 2.39, 7.043], [-0.001, 2.39, 7.043], [-11.829, 2.39, 8.796], [-8.45, 2.39, 8.796], [-5.07, 2.39, 8.796], [-1.69, 2.39, 8.796], [-15.209, 2.39, 8.796], [-11.829, 0.0, 8.796], [-8.45, 0.0, 8.796], [-5.07, 0.0, 8.796], [-1.69, 0.0, 8.796], [-15.209, 0.0, 8.796], [-13.541, 0.073, 10.537], [-10.117, 0.078, 10.542], [-6.748, -0.015, 10.481], [-3.38, -0.112, 10.541], [-16.92, -0.024, 10.479], [-13.533, 2.463, 10.479], [-10.125, 2.468, 10.482], [-6.757, 2.377, 10.435], [-3.381, 2.279, 10.474], [-0.007, 2.369, 10.434], [-11.828, 2.524, 12.083], [-8.415, 2.503, 12.07], [-5.082, 2.219, 12.056], [-1.679, 2.208, 12.063], [-15.24, 2.489, 12.058], [-11.834, 4.948, 12.13], [-8.328, 4.934, 12.171], [-5.109, 4.555, 12.146], [-1.658, 4.54, 12.151], [-15.341, 4.911, 12.16], [-20.305, 5.356, 14.47], [-20.291, 2.934, 14.525], [-18.231, 4.215, 14.073], [-15.953, 5.157, 14.014], [-18.149, 1.749, 14.611], [-16.075, 2.795, 14.563], [-13.947, 4.011, 14.474], [-11.854, 5.14, 14.072], [-13.936, 1.636, 14.533], [-11.857, 2.791, 14.642], [-9.778, 4.011, 14.485], [-7.751, 5.201, 14.053], [-9.777, 1.654, 14.528], [-7.587, 2.867, 14.58], [-22.366, 4.248, 14.053], [-22.409, 1.811, 14.597], [-21.107, 4.101, 16.352], [-21.033, 1.691, 16.413], [-18.934, 2.914, 16.415], [-16.872, 4.109, 16.287], [-18.952, 5.257, 16.374], [-16.813, 1.68, 16.445], [-14.704, 2.873, 16.41], [-12.625, 4.085, 16.388], [-14.767, 5.243, 16.352], [-12.617, 1.642, 16.44], [-10.454, 2.87, 16.423], [-8.387, 4.089, 16.381], [-10.536, 5.249, 16.373], [-8.371, 1.654, 16.391], [-23.166, 2.89, 16.453], [-23.217, 5.235, 16.279], [-20.348, 5.265, 18.358], [-20.348, 2.875, 18.358], [-18.236, 4.07, 18.358], [-16.124, 5.265, 18.358], [-18.236, 1.68, 18.358], [-16.124, 2.875, 18.358], [-14.011, 4.07, 18.358], [-11.899, 5.265, 18.358], [-14.011, 1.68, 18.358], [-11.899, 2.875, 18.358], [-9.787, 4.07, 18.358], [-7.674, 5.265, 18.358], [-9.787, 1.68, 18.358], [-7.674, 2.875, 18.358], [-22.461, 4.07, 18.358], [-22.461, 1.68, 18.358], [-21.053, 4.07, 20.361], [-21.053, 1.68, 20.361], [-18.94, 2.875, 20.361], [-16.828, 4.07, 20.361], [-18.94, 5.265, 20.361], [-16.828, 1.68, 20.361], [-14.716, 2.875, 20.361], [-12.603, 4.07, 20.361], [-14.716, 5.265, 20.361], [-12.603, 1.68, 20.361], [-10.491, 2.875, 20.361], [-8.378, 4.07, 20.361], [-10.491, 5.265, 20.361], [-8.378, 1.68, 20.361], [-23.165, 2.875, 20.361], [-23.165, 5.265, 20.361]]}, "structure_relaxed_by_DFT": {"cell_angstrom": [[0.0, 4.78, 0.0], [-16.899, 0.0, 0.0], [0.0, 0.0, 25.861]], "elements": ["Ca", "Ca", "Ca", "Ca", "Ca", "O", "O", "O", "O", "O", "Ca", "Ca", "Ca", "Ca", "Ca", "O", "O", "O", "O", "O", "Ca", "Ca", "Ca", "Ca", "Ca", "O", "O", "O", "O", "O", "Ca", "Ca", "Ca", "Ca", "Ca", "O", "O", "O", "O", "O", "Ca", "Ca", "Ca", "Ca", "Ca", "O", "O", "O", "O", "O", "Co", "Co", "Co", "Co", "Co", "Co", "Co", "Co", "Co", "Co", "Co", "Co", "Co", "Co", "Co", "Co", "Co", "Co", "Co", "Co", "Co", "Co", "Co", "Co", "Co", "Co", "Co", "Co", "Co", "Co", "Co", "Co", "Co", "Co", "Co", "Co", "Co", "Co", "Co", "Co", "Co", "Co", "Co", "Co", "Co", "Co", "Co", "Co", "Co", "Co", "Co", "Co", "Co", "Co", "Co", "Co", "Co", "Co", "Co", "Co", "Co", "Co", "Co", "Co"], "positions_angstrom": [[-11.832, 2.391, 5.5], [-8.452, 2.391, 5.5], [-5.073, 2.391, 5.5], [-1.693, 2.391, 5.5], [-15.212, 2.391, 5.5], [-11.828, 4.779, 5.531], [-8.449, 4.779, 5.531], [-5.069, 4.779, 5.531], [-1.689, 4.779, 5.531], [-15.208, 4.779, 5.531], [-13.518, 4.778, 7.042], [-10.138, 4.778, 7.042], [-6.759, 4.778, 7.042], [-3.379, 4.778, 7.042], [-16.898, 4.778, 7.042], [-13.52, 2.39, 7.043], [-10.14, 2.39, 7.043], [-6.76, 2.39, 7.043], [-3.38, 2.39, 7.043], [-0.001, 2.39, 7.043], [-11.829, 2.39, 8.796], [-8.45, 2.39, 8.796], [-5.07, 2.39, 8.796], [-1.69, 2.39, 8.796], [-15.209, 2.39, 8.796], [-11.829, 0.0, 8.796], [-8.45, 0.0, 8.796], [-5.07, 0.0, 8.796], [-1.69, 0.0, 8.796], [-15.209, 0.0, 8.796], [-13.557, 0.062, 10.5], [-10.134, 0.074, 10.489], [-6.758, -0.021, 10.447], [-3.398, -0.136, 10.496], [-16.917, -0.042, 10.446], [-13.54, 2.45, 10.482], [-10.14, 2.463, 10.484], [-6.767, 2.371, 10.444], [-3.391, 2.258, 10.472], [-0.01, 2.35, 10.441], [-11.842, 2.513, 12.05], [-8.438, 2.527, 12.064], [-5.084, 2.181, 12.035], [-1.698, 2.141, 12.033], [-15.247, 2.48, 12.054], [-11.854, 4.906, 12.066], [-8.376, 4.944, 12.08], [-5.133, 4.538, 12.084], [-1.679, 4.498, 12.062], [-15.334, 4.897, 12.103], [-20.366, 5.283, 14.585], [-20.343, 2.871, 14.648], [-18.301, 4.185, 13.97], [-16.022, 5.104, 14.003], [-18.177, 1.658, 14.722], [-16.182, 2.786, 14.662], [-13.998, 3.907, 14.591], [-11.931, 5.034, 13.998], [-14.004, 1.534, 14.659], [-11.91, 2.669, 14.731], [-9.846, 3.934, 14.617], [-7.819, 5.131, 13.953], [-9.824, 1.556, 14.638], [-7.591, 2.843, 14.702], [-22.425, 4.192, 14.036], [-22.502, 1.701, 14.696], [-21.222, 4.014, 16.505], [-21.141, 1.604, 16.617], [-19.038, 2.809, 16.594], [-16.988, 4.005, 16.459], [-19.058, 5.149, 16.534], [-16.888, 1.568, 16.601], [-14.801, 2.774, 16.603], [-12.705, 3.986, 16.541], [-14.886, 5.136, 16.502], [-12.716, 1.537, 16.601], [-10.563, 2.781, 16.643], [-8.5, 4.021, 16.549], [-10.653, 5.171, 16.517], [-8.462, 1.576, 16.544], [-23.244, 2.809, 16.625], [-23.317, 5.146, 16.431], [-20.426, 5.168, 18.629], [-20.426, 2.778, 18.629], [-18.314, 3.973, 18.629], [-16.202, 5.168, 18.629], [-18.314, 1.583, 18.629], [-16.202, 2.778, 18.629], [-14.089, 3.973, 18.629], [-11.977, 5.168, 18.629], [-14.089, 1.583, 18.629], [-11.977, 2.778, 18.629], [-9.864, 3.973, 18.629], [-7.752, 5.168, 18.629], [-9.864, 1.583, 18.629], [-7.752, 2.778, 18.629], [-22.539, 3.973, 18.629], [-22.539, 1.583, 18.629], [-21.13, 3.973, 20.633], [-21.13, 1.583, 20.633], [-19.018, 2.778, 20.633], [-16.906, 3.973, 20.633], [-19.018, 5.168, 20.633], [-16.906, 1.583, 20.633], [-14.793, 2.778, 20.633], [-12.681, 3.973, 20.633], [-14.793, 5.168, 20.633], [-12.681, 1.583, 20.633], [-10.569, 2.778, 20.633], [-8.456, 3.973, 20.633], [-10.569, 5.168, 20.633], [-8.456, 1.583, 20.633], [-23.243, 2.778, 20.633], [-23.243, 5.168, 20.633]]}, "run_times": ["search of a film's placings with PET-MAD (114 atoms): 114 s on 16 vCPUs (AMD EPYC).", "r²SCAN+rVV10 relaxation of a slab (114 atoms): 582 s on 60 vCPUs (AMD EPYC).", "r²SCAN+rVV10 relaxation of a slab, 4 runs (50 to 64 atoms): 35 to 3,317 s each on 16 vCPUs (AMD EPYC).", "r²SCAN+rVV10 levels of a slab (114 atoms): 305 s on 60 vCPUs (AMD EPYC)."]}